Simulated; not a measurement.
{"formula": "LiSrPuBr6", "space_group": "P-31c", "property": "relaxed structure and formation energy", "method": {"name": "r²SCAN+U (U = 1 eV on Pu)", "program": "dft", "known_error": "On 18 oxides and halides of Np and Pu in our tests, each left out of the fit of its elements' energies, it missed measured formation enthalpies by 0.04 eV per atom on average, but, partly against estimated enthalpies, it put some halides 0.05 to 0.27 too low."}, "notes": ["A learned potential took the relaxation's first steps, and DFT finished it. No distortion of lower symmetry was looked for, except any that an order of spins or orbitals brings, so the crystal may be unstable against one.", "The values with spin–orbit coupling rest on a further run, with no atom moved and the spins started along c. All the others leave it out.", "The hull is built from a list of measured and predicted phases of these elements, in the same method. Most of those were relaxed by a learned potential and then loosely by DFT, which in a few left the potential's cell as it was.", "The energies of the metals with a U, and of O₂, F₂ and Cl₂, each have a shift that is fitted to measured formation enthalpies.", "The density takes Pu's mass number as 244.", "Our list of phases has no other structure of this formula, so none was compared.", "The moments on plutonium are the spins alone, without the orbital moment, which opposes the spin and is usually as large or larger. The real moments on plutonium, and their order, may be quite different, or they may vanish. With five 5f electrons plutonium's real moment is about 1 μB at most, and with six it is zero, so a larger spin here doesn't mean a larger real moment.", "Plutonium has no stable isotope, so this crystal is radioactive.", "The formation energy isn't corrected for spin–orbit coupling.", "In our tests on NpO₂ and PuO₂, the gap in r²SCAN+U was 0.9 to 1.4 eV too narrow (against the measured gaps in McCleskey et al., J. Appl. Phys. 113, 013515, 2013).", "With spin–orbit coupling a gap in r²SCAN+U is usually too narrow, so it needn't be nearer the real one than the gap without.", "r²SCAN+U can choose the wrong magnetic order, or give one to a crystal that really has none."], "caution": "Some of these results are doubtful; see the notes after them.", "values": {"formation_energy_eV_per_atom": -2.056, "energy_above_hull_meV_per_atom": 19, "band_gap_eV": 2.01, "gap_is_direct": true, "least_direct_gap_eV": 2.01, "density_g_per_cm3": 4.54, "volume_Å3_per_atom": 33.22, "magnetic_order": "ferromagnetic", "kind_of_order_is_decided_in_this_method": false, "net_moment_μB_per_formula_unit": 5.0, "band_gap_with_spin_orbit_eV": 1.86, "dimensions_of_bonding": 3, "is_polar": false, "nearest_neighbours_Å": {"Li–Br": 2.77, "Pu–Br": 2.89, "Sr–Br": 3.07}, "neighbours": {"Li": "6 Br at 2.77 Å [LiBr₆ octahedron]", "Sr": "6 Br at 3.07 Å [SrBr₆ octahedron]", "Pu": "6 Br at 2.89 Å [PuBr₆ octahedron, angles 83 to 92°]", "Br": "1 Li at 2.77 Å, 1 Pu at 2.89 Å and 1 Sr at 3.07 Å"}, "lowest_mixture_of_other_formulas": [{"formula": "LiSrBr3", "space_group": "Pnma", "share_of_atoms": 0.556, "formation_energy_eV_per_atom": -2.15, "structure_is_from": "our own calculations"}, {"formula": "PuBr3", "space_group": "C2/m", "share_of_atoms": 0.444, "formation_energy_eV_per_atom": -1.983, "structure_is_from": "the Materials Project"}], "energy_above_that_mixture_meV_per_atom": 19}, "structure": {"cell": {"a": 7.191, "c": 13.352}, "sites": [["Li", "2c", "1/3", "2/3", 0.25], ["Sr", "2b", 0, 0, 0], ["Pu", "2d", "2/3", "1/3", 0.25], ["Br", "12i", 0.0126, 0.3577, 0.1304]], "relaxed_in": "r²SCAN+U (U = 1 eV on Pu)", "before_relaxation": {"source": "a calculated one from the Alexandria database", "space_group": "P-31c", "cell": {"a": 7.236, "c": 13.429}, "sites": [["Li", "2c", "1/3", "2/3", 0.25], ["Sr", "2b", 0, 0, 0], ["Pu", "2d", "2/3", "1/3", 0.25], ["Br", "12i", 0.0104, 0.3566, 0.1317]]}}, "notes_on_the_results": {"notes": ["Through its 6 Br, Li shares edges with 3 Pu, and corners with 6 Sr. Through its 6 Br, Sr shares corners with 6 Li and 6 Pu. Through its 6 Br, Pu shares edges with 3 Li, and corners with 6 Sr.", "The formation energy is relative to bcc Li, fcc Sr (ferromagnetic in r²SCAN, unlike the real metal; the moments lower that metal by about 8 meV per Sr atom), Pu's fitted energy and solid Br₂.", "The magnetic order is undecided, since the lowest states are too close to rank with confidence. The spins lie 7.2 Å or more apart and hardly couple, so they would be paramagnetic at all but the lowest temperatures.", "An order of the f orbitals strains the crystal by up to 0.4%, which is averaged out in the structure that is given.", "Occupations of the f shells' natural orbitals, out of 1 for each spin, with U = 1 eV on Pu: Pu, majority 1.00 × 3, 0.99 × 2, 0.07 × 2 and minority 0.04 × 2, 0.03, 0.01 × 3, 0.00. These 5f orbitals are found without spin–orbit coupling, which would mix them, so the real states are combinations of them.", "The electrons with a U may settle in several states, and this is the lowest that a search found in this cell. The orbitals with a U have less symmetry than the starting structure, and the atoms were free to follow.", "The band gap is direct, at M. Both edges of the gap belong to the majority spin. The valence bands are as high at Γ, to within 0.01 eV."]}, "run_times": {"relaxation_and_ground_state": ["The learned potential PET-OMat, first guess at the structure, which DFT may not use (18 atoms): 9 s on 4 vCPUs (AMD EPYC).", "r²SCAN+U single point, 12 runs (18 atoms, spin-polarised): from 21 s (8 k-points, light settings) to 13 min (32 k-points) on 4 vCPUs (Intel Xeon), summing to 24 min.", "r²SCAN+U single point, 10 runs (spin-polarised): from 21 s (36 atoms, 6 k-points, light settings) to 9.1 min (18 atoms, 32 k-points) on 16 vCPUs (Intel Xeon), summing to 17 min.", "r²SCAN+U search for the lowest filling of the orbitals, 3 runs (18 atoms, spin-polarised, light settings): from 20 s (4 k-points) to 12 min (2×2×2 k-mesh) on 4 vCPUs (Intel Xeon), summing to 16 min.", "r²SCAN+U single point, with its SCF unconverged, 2 runs (18 atoms, 32 k-points, spin-polarised): 16 to 17 min each on 4 vCPUs (Intel Xeon).", "r²SCAN+U relaxation, 5 runs (18 atoms, spin-polarised): from 2.2 min (60 k-points, 2 steps) to 8.2 min (16 k-points, 9 steps) on 16 vCPUs (Intel Xeon), summing to 21 min.", "r²SCAN+U single point with band energies, 3 runs (18 atoms, spin-polarised): from 42 s (12 k-points, bands at 13 k-points) to 2.0 min (60 k-points, bands at 45 k-points) on 16 vCPUs (Intel Xeon), summing to 4.1 min.", "r²SCAN+U+SOC single point with band energies, 2 runs (18 atoms, 12 k-points): 4.1 min (bands at 13 k-points) and 22 min (with a search for the band edges over many further k-points) on 16 vCPUs (Intel Xeon).", "Together these used 23 vCPU-hours."]}}